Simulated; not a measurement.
{"formula": "YPt2Si", "space_group": "Cmcm", "property": "orbital make-up of the electronic states", "method": {"name": "r²SCAN, with Löwdin's projections of the states", "program": "our DFT code", "known_error": "In our tests on 61 crystals, our DFT code and VASP agreed within 0.05 eV on a centre and 1 point on a share nine times in ten, but another choice of orbitals often changes a share by 10 to 60% of itself, and typically moves a centre by 0.1 eV, or by 0.3 for an early metal's d and 0.7 for a metal's p."}, "notes": ["Our DFT code projects the states on free atoms' orbitals, made orthogonal by Löwdin's method, and our own script averages over energy, so counts and shares are approximate.", "A shell's centre is the mean energy of the middle 80% of its filled states, over all its element's atoms, and its marks are the means around their 10% and 90% points. Its count includes its share of the bonds, so a formally empty shell has one too.", "Energies are from the Fermi level, and states are counted down to −12 eV, or −17 for Y 4d and Si 3p. A shell may have gaps between its marks, so its centre is a mean and needn't be a level. Weight in a distant band can pull a mark far out, and the centre too.", "Densities of states are of both spins, and are converged to about 5%, except beside narrow peaks and in dips. Those at the Fermi level are averaged over about 0.1 eV, so beside a steep edge they take in its tail.", "The rest of the states lies in shells that aren't named, such as most elements' outer s, or in no orbital, as between the atoms. Most metals' empty p shells aren't projected on, so their neighbours' counts and shares take in part of that weight.", "The d shell of Y is wide enough to take in part of the neighbours' states, so its weight in the filled states and at the Fermi level can be too high.", "These states are calculated without spin–orbit coupling, which would split Pt 5d."], "caution": "The crystal's structure or ground state is in some doubt; see the notes after the results.", "structure": {"cell": {"a": 3.879, "b": 10.139, "c": 7.048}, "sites": [["Y", "4c", 0, 0.053, 0.25], ["Pt", "8f", 0, 0.3549, 0.0501], ["Si", "4c", 0, 0.7702, 0.25]], "relaxed_in": "r²SCAN", "starting_structure": "a calculated one from the Alexandria database"}, "values": {"filled_shells": {"Y 4d": {"electrons_per_atom": 2.2, "centre_eV": -2.99, "lower_mark_eV": -7.3, "upper_mark_eV": -0.6}, "Pt 5d": {"electrons_per_atom": 9.0, "centre_eV": -3.82, "lower_mark_eV": -5.9, "upper_mark_eV": -1.9}, "Si 3p": {"electrons_per_atom": 2.9, "centre_eV": -4.5, "lower_mark_eV": -7.0, "upper_mark_eV": -0.8}}, "states_at_the_fermi_level_per_eV_per_atom": 0.29, "mean_states_per_eV_per_atom_in_ranges_from_the_fermi_level": {"−1.5 to 0 eV": 0.44, "−0.3 to 0 eV": 0.28, "0 to 0.3 eV": 0.35, "0 to 1.5 eV": 0.36}, "shares_at_the_fermi_level_percent": {"Y 4d": 28, "Si 3p": 27, "Pt 5d": 27, "the rest": 17}, "states_at_the_fermi_level_per_eV_per_atom_of_its_element": {"Y 4d": 0.33, "Pt 5d": 0.16, "Si 3p": 0.32}}, "ground_state": {"method": "r²SCAN", "program": "our DFT code", "energy_above_hull_meV_per_atom": 18, "magnetic_order": "none"}, "notes_on_the_results": {"notes": ["Within 1.5 eV of the Fermi level the density of states, per eV and atom and averaged over about 0.1 eV, is highest (0.68) at the lower end of that range. Within 1.5 eV of the Fermi level it is lowest (0.27) at −0.05 eV.", "The remaining notes are on the crystal's structure and ground state.", "The crystal lies 18 meV per atom above another structure of this formula, one from the Materials Project in space group Pnma."]}, "run_times": {"this_property": ["Our DFT code, r²SCAN single point with density of states (8 atoms, 500 k-points, 3,240-point k-mesh for the density of states): 28 s on 16 vCPUs (AMD EPYC)."]}}